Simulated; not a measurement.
{"formula": "Fe3Si", "space_group": "Immm", "property": "magnetocrystalline anisotropy and orbital moments", "method": {"name": "r²SCAN with spin–orbit coupling, in the projected form, by second variation, summed by tetrahedra", "program": "dft", "known_error": "On 20 ferromagnetic metals in our tests, given their measured structures and orders, it had the measured easy direction for 16 and the anisotropy constant within a factor of two for 10, but another order can reverse its sign. r²SCAN has no unique form for spins that can tilt. On 60 random magnets with small cells, in the DFT code but with smearing, older PAW data and coarser k-meshes, the spin–orbit part in its multicollinear form, which we trust less, differed from the projected form's by a median of 21%, and had the other sign for 6. In the projected form, second variation came within 10% of self-consistent runs for 56 of the 58 of those that had both."}, "notes": ["The anisotropy field is 2K/M, the magnetic hardness is √(K/μ₀M²), and the bound on the energy product is for a coercivity as large as that field.", "The anisotropy is for 0 K, and includes the dipolar energy. We haven't tested the orbital moments against measurements.", "An element's sites are numbered as they come in the structure.", "The remaining notes are on the crystal's structure and ground state.", "r²SCAN puts the magnetic metals Cr, Fe and Co too low in energy beside many of their compounds, so one that has been made can seem unstable, most of all where that element is among its competing phases.", "r²SCAN can give a metal moments that are too large, or that the real one lacks, and can choose the wrong order."], "caution": "The crystal's structure or ground state is in some doubt; see the notes after the results.", "structure": {"cell": {"a": 3.056, "b": 3.916, "c": 7.661}, "sites": [["Fe", "2a", 0, 0, 0], ["Fe", "4j", 0.5, 0, 0.2482], ["Si", "2c", 0.5, 0.5, 0]], "relaxed_in": "r²SCAN", "starting_structure": "a calculated one from the Alexandria database"}, "values": {"anisotropy_constant_MJ_per_m3": 0.11, "anisotropy_energy_meV_per_magnetic_atom": 0.01, "easy_axis": "b", "hard_axis": "a", "direction_is_clear_of_the_k_point_error": true, "anisotropy_field_T": 0.15, "magnetic_hardness_parameter": 0.2, "bound_on_the_energy_product_kJ_per_m3": 201, "spin_magnetisation_T": 1.85, "orbital_moments_μB": {"spins along b": {"Fe1": 0.054, "Fe2": 0.052, "Si": -0.002}, "spins along c": {"Fe1": 0.053, "Fe2": 0.053, "Si": -0.001}}}, "measured": ["Measured on Fe3Si (D0_3 (AlFe3 type), Fm-3m): magnetic anisotropy constant 0.0108 MJ/m³ (0 K).", "Measured on Fe3Si (Fm-3m): saturation magnetisation 1.24 T."], "ground_state": {"method": "r²SCAN", "program": "dft", "energy_above_hull_meV_per_atom": 33, "magnetic_order": "ferromagnetic"}, "notes_on_the_results": {"notes": ["Spin–orbit coupling is added to the collinear state by second variation. In r²SCAN the spin moments within atomic spheres are Fe1 2.54, Fe2 2.56, Si −0.11 μB.", "The easiest direction is b. Spins along c cost 0.0104 meV per magnetic atom more, and along a, the hardest, 0.0682. The barrier between the first two is K = 0.109 MJ/m³, to within about 0.021 from the k-points and how they are summed.", "In meV per magnetic atom, the energy along c less that along b is made of +0.0095 from spin–orbit coupling in second variation with smearing, +0.0005 from removing the smearing and +0.0004 from the dipolar fields between the atoms (without a sample's shape). Half the change in each element's spin–orbit energy is Fe +0.0097, Si +0.0004. That splits what two elements cause together equally between them, and would add up to the first part if second order were exact.", "Orbital moments are means over a site's atoms, projected on orthogonalised (Löwdin) atomic orbitals, in second variation, and positive where parallel to the atom's spin.", "The dipolar part is summed over the spin density of the run without spin–orbit coupling. It leaves out each atom's field on itself, taking an atom to be all the points that lie nearest to it. With touching spheres as the atoms, it would be +0.0006 meV per magnetic atom, in place of +0.0004.", "In its projected form, r²SCAN sees the spin density only along the direction that is being tested, so a tilt of the spins away from that direction has no exchange field.", "The finest k-mesh has 6,912 points. The directions' energies are summed on it by tetrahedra, which have no smearing but converge more slowly with the k-mesh. The density, the spin and orbital moments and the elements' shares have a Gaussian smearing of 0.1 eV. The PAW data and the cutoff, of 561 eV, are the defaults of the DFT code.", "The remaining notes are on the crystal's structure and ground state.", "The crystal lies 33 meV per atom above another structure of this formula, one from our own calculations in space group Pm-3n.", "Another structure of this formula, a measured one (COD 9015475) in space group Fm-3m, lies 18 meV per atom below the crystal."]}, "run_times": {"this_property": ["r²SCAN single point (4 atoms, 864 k-points, spin-polarised): 10 s on 4 vCPUs (Intel Xeon).", "NumPy and SciPy, dipolar sum over the spin density: 1 s on 4 vCPUs (Intel Xeon).", "r²SCAN single point with force-theorem magnetic anisotropy, continued from the converged state (4 atoms, 864 k-points, 6,912-point k-mesh for the non-self-consistent bands, spin-polarised): 80 s on 4 vCPUs (Intel Xeon).", "Together these used 6.1 vCPU-minutes."]}}